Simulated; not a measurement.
{"formula": "Hf3TiIn4", "space_group": "Pmna", "property": "orbital make-up of the electronic states", "method": {"name": "r²SCAN, with Löwdin's projections of the states", "program": "our DFT code", "known_error": "In our tests on 61 crystals, our DFT code and VASP agreed within 0.05 eV on a centre and 1 point on a share nine times in ten, but another choice of orbitals often changes a share by 10 to 60% of itself, and typically moves a centre by 0.1 eV, or by 0.3 for an early metal's d and 0.7 for a metal's p."}, "notes": ["Our DFT code projects the states on free atoms' orbitals, made orthogonal by Löwdin's method, and our own script averages over energy, so counts and shares are approximate.", "A shell's centre is the mean energy of the middle 80% of its filled states, over all its element's atoms, and its marks are the means around their 10% and 90% points. Its count includes its share of the bonds, so a formally empty shell has one too.", "Energies are from the Fermi level, and states are counted down to −17 eV. A shell may have gaps between its marks, so its centre is a mean and needn't be a level. Weight in a distant band can pull a mark far out, and the centre too.", "Densities of states are of both spins, and are converged to about 5%, except beside narrow peaks and in dips. Those at the Fermi level are averaged over about 0.1 eV, so beside a steep edge they take in its tail.", "The rest of the states lies in shells that aren't named, such as most elements' outer s, or in no orbital, as between the atoms. Most metals' empty p shells aren't projected on, so their neighbours' counts and shares take in part of that weight.", "These states are calculated without spin–orbit coupling, which would split Hf 5d and In 5p.", "The remaining notes are on the crystal's structure and ground state.", "r²SCAN can give a metal moments that are too large, or that the real one lacks, and can choose the wrong order."], "caution": "The crystal's structure or ground state is in some doubt; see the notes after the results.", "values": {"filled_shells": {"Hf 5d": {"electrons_per_atom": 3.1, "centre_eV": -1.7, "lower_mark_eV": -5.0, "upper_mark_eV": -0.3}, "Ti 3d": {"electrons_per_atom": 2.8, "centre_eV": -1.17, "lower_mark_eV": -3.2, "upper_mark_eV": -0.3}, "In 5s": {"electrons_per_atom": 1.0, "centre_eV": -6.06, "lower_mark_eV": -8.9, "upper_mark_eV": -2.3}, "In 5p": {"electrons_per_atom": 2.3, "centre_eV": -3.23, "lower_mark_eV": -7.3, "upper_mark_eV": -0.8}}, "states_at_the_fermi_level_per_eV_per_atom": 0.7, "mean_states_per_eV_per_atom_in_ranges_from_the_fermi_level": {"−1.5 to 0 eV": 0.76, "−0.3 to 0 eV": 0.7, "0 to 0.3 eV": 0.61, "0 to 1.5 eV": 0.62}, "shares_at_the_fermi_level_percent": {"Hf 5d": 59, "In 5p": 17, "Ti 3d": 16, "In 5s": 3, "the rest": 5}, "states_at_the_fermi_level_per_eV_per_atom_of_its_element": {"Hf 5d": 1.1, "Ti 3d": 0.87, "In 5s": 0.044, "In 5p": 0.23}}, "structure": {"cell": {"a": 8.763, "b": 6.234, "c": 6.233}, "sites": [["Hf", "2a", 0, 0, 0], ["Hf", "4g", 0.25, 0.2521, 0.25], ["Ti", "2d", 0, 0.5, 0], ["In", "2b", 0.5, 0, 0], ["In", "2c", 0.5, 0.5, 0], ["In", "4g", 0.25, 0.7488, 0.25]], "relaxed_in": "r²SCAN", "starting_structure": "a calculated one from the Alexandria database"}, "ground_state": {"method": "r²SCAN", "program": "our DFT code", "energy_above_hull_meV_per_atom": 83, "magnetic_order": "antiferromagnetic"}, "notes_on_the_results": {"notes": ["Within 1.5 eV of the Fermi level the density of states, per eV and atom and averaged over about 0.1 eV, is highest (0.99) at −0.85 eV. It stays above half of that from −2.58 to +0.38 eV, which reaches beyond those 1.5 eV. Within 1.5 eV of the Fermi level it is lowest (0.47) at +0.45 eV.", "The remaining notes are on the crystal's structure and ground state.", "Against the structure on which the magnetic orders were first compared, the lowest one's relaxation strains the crystal by up to 1.4%."]}, "run_times": {"this_property": ["Our DFT code, r²SCAN single point with density of states (32 atoms, 72 k-points, 528-point k-mesh for the density of states, spin-polarised): 18 min on 16 vCPUs (Intel Xeon)."]}}